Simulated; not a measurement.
{"formula": "Sr2O(CN2)", "space_group": "R-3m", "property": "point defect", "of": {"defect": "N on O's site"}, "method": {"name": "r²SCAN supercell at one k-point, searched from several starting structures in PBEsol, relaxed in VASP, given its energies by single points in our DFT code, corrected for its size, and set against HSE06's band edges", "program": "VASP 6.6.1 for the supercells' structures, with our DFT code for their energies, our DFT code for the band edges and the permittivity, and pydefect 0.10.1 for the correction", "known_error": "This sort of defect wasn't checked systematically, but donors' levels deeper than 0.1 eV were 0.4 eV from measured ones on average, and anion vacancies' 0.6 eV; formation energies were 0.5 eV off for Schottky and Frenkel pairs, nearly all in halides, and a like calculation of neutral oxygen vacancies was 0.8 eV off. All those tests but the oxygen vacancies' had VASP's energies for the supercells, and not our DFT code's. The cells weren't relaxed again in our DFT code, which would usually change the energies only slightly. A capture's relaxation and emission peak are more sensitive to that."}, "notes": ["Charges from +3 to −1 were calculated, in a supercell of 48 atoms whose images lie 9.9 Å apart. There, at one mean-value k-point, away from Γ, VASP relaxed 19 defect structures with PBEsol, and then, with r²SCAN, the best at each charge that the defect held. A relaxation stops, often at its first step in the second functional, once it is predicted to gain under 4 meV more in the first or 8 meV in the second, and that gain is counted. One that runs out of steps may have up to 50 meV left. The size correction (after Kumagai and Oba) uses a static permittivity of 10.6 to 11.8 by axis.", "The remaining notes are on the crystal's structure and ground state.", "The gap in r²SCAN is typically 20 to 30% too narrow, by our tests."], "caution": "Some of these results are doubtful; see the notes after them.", "structure": {"cell": {"a": 3.806, "c": 24.217}, "sites": [["Sr", "6c", 0, 0, 0.2268], ["C", "3a", 0, 0, 0], ["O", "3b", 0, 0, 0.5], ["N", "6c", 0, 0, 0.0507]], "relaxed_in": "r²SCAN", "starting_structure": "a calculated one, made by putting other elements into a structure from the Materials Project or the Crystallography Open Database and relaxing it with the learned potential PET-OMat"}, "values": {"host_band_gap_eV": 4.91, "stable_charges": null, "transition_levels": [{"charges": "+3/+1", "above_valence_band_eV": null, "below_conduction_band_eV": null}, {"charges": "+1/0", "above_valence_band_eV": null, "below_conduction_band_eV": null}, {"charges": "0/-1", "above_valence_band_eV": 2.13, "below_conduction_band_eV": 2.79}], "formation_energy_with_fermi_level_at_valence_band_top_eV": {"+3": null, "+2": null, "+1": null, "0": 0.95, "-1": 3.08}, "formation_energy_with_fermi_level_in_mid_gap_eV": 0.62, "growth_for_these_energies": {"favours_the_defect": "most", "chemical_potentials_from_elements_at_0_K_eV": {"N": -1.03, "O": -5.42}, "in_equilibrium_with": ["the phases into which the crystal would decompose, in its place", "N₂ gas at 1000 K and 1 bar", "solid SrO from the Materials Project", "solid SrCN₂ from the Materials Project", "solid Sr₄(CN₂)N₂ from the Materials Project"]}, "opposite_growth": {"chemical_potentials_from_elements_at_0_K_eV": {"N": -1.03, "O": -4.08}, "in_equilibrium_with": ["the phases into which the crystal would decompose, in its place", "elemental C", "N₂ gas at 1000 K and 1 bar", "solid SrO from the Materials Project", "solid SrCN₂ from the Materials Project"], "adds_to_formation_energy_eV": 1.34}, "unpaired_electrons": {"+3": null, "+1": 0, "0": 1, "-1": 0}, "capture_of_a_carrier": {"charge_before": 0, "captures": "electron", "zero_phonon_line_eV": 2.79, "relaxation_energy_eV": null, "mean_phonon_energy_meV": null, "huang_rhys_factor": null, "classical_barrier_to_nonradiative_capture_eV": null, "emission_peak_if_radiative_eV": null, "emission_width_at_300_K_eV": null}}, "ground_state": {"method": "r²SCAN", "program": "our DFT code", "energy_above_hull_meV_per_atom": 27, "magnetic_order": "none"}, "notes_on_the_results": {"notes": ["Aligned by the mean electrostatic potential, HSE06's valence-band top lies 0.56 eV below r²SCAN's, and its conduction-band bottom 0.32 eV above r²SCAN's, whose gap is 4.03 eV with the supercell's settings. Unless it is said below, a deep level stays put while those edges move, so its depth changes by that edge's shift.", "The formation energies and levels are from single points in our DFT code with r²SCAN, at the same k-point, on the structures that VASP relaxed: the perfect cell's and the defect's at charges of +3, +2, +1, 0 and −1. The elements' energies are our DFT code's too, as the chemical potentials are. The structures, the spins, the orbitals that decide which states count and the relaxation that follows a capture are VASP's. So are r²SCAN's own gap and band edges above.", "At a charge of −1, it has 6 Sr at 2.60 Å, where O had 6 Sr at 2.64 Å. At a charge of 0, with one unpaired electron and 90% of the atoms' spin on one N, it has 6 Sr at 2.68 Å, where O had 6 Sr at 2.64 Å. At a charge of +3, with two unpaired electrons and 94% of the atoms' spin on one N and one O, it has 1 O at 1.27 Å and 4 Sr at 2.70 to 2.83 Å, where O had 6 Sr at 2.64 Å (of which 2 Sr are now 3.04 to 3.36 Å away), and lies 0.3 Å off the site, and one O atom has moved 2.8 Å towards the defect's site.", "These energies put the crystal 27 meV per atom above its competing phases of other formulas, which is within the functional's error, so it is taken as level with them, which narrows the chemical potentials' range or fixes them.", "At a charge of 0 the defect can capture an electron from the conduction-band bottom, which frees 2.79 eV. The energy that the atoms then give to phonons is too sensitive to the small forces that were left on the initial structure, so it isn't given, and nor is what follows from it. Any error in HSE06's gap passes into these energies.", "The closed shell at a charge of +1 came out unstable beside a stable open one, from whose structure it wasn't started. So a lower form or spin of it may have been missed, and its energy and levels aren't settled.", "These numbers aren't settled, and are only for information. With the Fermi level at the valence-band top, the formation energy came out at 1.38 eV at a charge of +1.", "N₂ and O₂ are taken as no richer than at 1000 K and 1 bar, and all else is at 0 K. With the Fermi level near enough to the valence-band top, or less than 1.84 eV below the conduction-band bottom, its energy is below zero, so it would form until it had pushed the Fermi level back.", "The size correction reaches 1.7 eV, so the energy at a charge of +3 is less sure. Its structure at a charge of +1 isn't described here, and may differ by bonds that are broken or made. Each charge's spin was chosen at a k-point that splits degenerate levels, and in PBEsol unless another came close there, so a higher one may be the true one. Only the nearest neighbours are listed, so longer bonds may be left out. HSE06 often makes so wide a gap too narrow, by a few tenths of an eV or, in the widest, by over 2 eV, so levels may lie further from one edge or both than is given, and one just inside the true gap may be missed. The edges' error also passes into the formation energies of charged states, and of those with a shallow or localised carrier.", "With two or more holes, this defect may have a lower structure than the search found, since the atoms around it can then bond or move in more ways than were tried. So the values that this is likeliest to change aren't given, and the others are for the structures that were found."]}, "run_times": {"this_property": ["Our DFT code, r²SCAN single point (6 atoms, 100 k-points): 4 s on 4 vCPUs (AMD EPYC).", "Our DFT code, HSE06 single point with band energies (6 atoms, 50 k-points, bands at 2 k-points): 16 s on 16 vCPUs (AMD EPYC).", "Our DFT code, r²SCAN single point with band energies (6 atoms, 256 k-points, bands at 4 k-points): 6 s on 4 vCPUs (AMD EPYC).", "Our DFT code, r²SCAN DFPT Γ-point phonons, permittivity and Born charges with their ground state (6 atoms, 100 k-points, further k-points of its own for the field's response): 22 s on 4 vCPUs (AMD EPYC).", "pydefect, finite-size charge corrections, 22 runs: 2 to 3 s each on 4 vCPUs, summing to 46 s.", "Our DFT code, r²SCAN single point, 6 runs (48 atoms, 1 k-point): from 24 s (charged cell) to 74 s (spin-polarised) on 4 vCPUs (Intel Xeon), summing to 4.5 min.", "Its runs, timed or not, include those on the perfect crystal, and any on an element, but not those behind its hull of competing phases."]}}